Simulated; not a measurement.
{"formula": "SrMgAg2Al2", "space_group": "P-3m1", "property": "optical response and colour of a metal", "method": {"name": "r²SCAN", "program": "dft", "known_error": "In our tests on 21 metals, its reflectance near 633 nm missed the measured one by 4 percentage points in the median, but by 19 to 28 in copper, TiN and AuAl₂, and in an earlier test by 38 in VN."}, "notes": ["The spectrum is that of independent particles, without local fields or spin–orbit coupling. The free electrons' damping isn't calculated, but taken as 0.1 eV. The transitions between bands are smeared by 0.1 eV, and their lifetimes, which would smooth peaks and dips, are left out.", "A reflectance is a flat surface's at normal incidence, and the colour is that of its mirror reflection in daylight. They and ε are means over polarisations. The film is free-standing and has that mean ε, and the sunlight is AM1.5G. The sphere is far smaller than the wavelength, and a value for a range is a mean over photon energy. The dip is the lowest clear local minimum from 390 to 750 nm, and its place is only rough.", "r²SCAN puts the filled d bands of Ag too high, so any transitions from them begin too low, in a true metal by some tenths of an eV.", "The lowest plasmon is taken as the first energy at which ε₁ rises through zero with an ε₂ under 2, or under 5 if that zero is sharp. The strongest peak of energy loss can lie far higher. Over 8 eV ε₁ often grazes zero, so the plasmon can be many eV wide, and another zero could have counted. Its energy hasn't been tested against measurement."], "structure": {"cell": {"a": 4.534, "c": 7.574}, "sites": [["Sr", "1a", 0, 0, 0], ["Mg", "1b", 0, 0, 0.5], ["Ag", "2d", "1/3", "2/3", 0.3199], ["Al", "2d", "1/3", "2/3", 0.6896]], "relaxed_in": "r²SCAN", "starting_structure": "a calculated one from the Alexandria database"}, "values": {"unscreened_plasma_energy_of_free_electrons_eV": 5.4, "least_unscreened_plasma_energy_over_polarisations_eV": 2.08, "polarisation_of_plasmon_and_onset": "across c", "lowest_plasmon_eV": 10.43, "interband_onset_eV": null, "reflectance_percent": {"450 nm": 64, "550 nm": 52, "633 nm": 58, "650 nm": 61}, "permittivity_at_633_nm": {"ε1": -5.4, "ε2": 19}, "dip_in_reflectance": {"wavelength_nm": 570, "reflectance_percent": 50}, "interband_ε2": {"0.5 eV": 26, "0.75 eV": 33, "1 eV": 14, "1.25 eV": 9.4, "1.5 eV": 15, "2 eV": 17, "3 eV": 11, "5 eV": 3.2}, "plasmonic_quality_−ε1/ε2_at_633_nm": 0.29, "colour_CIELAB": {"L*": 78, "a*": 3, "b*": -9, "C*": 9}, "sunlight_absorbed_by_an_opaque_piece_percent": 35, "daylight_through_a_10_nm_film_percent": 24, "width_of_hyperbolic_range_eV": 1.01, "absorption_of_a_small_sphere_in_water_um2_per_um3": {"400 to 700 nm": 16, "700 to 1350 nm": 4.2}, "mean_interband_ε2_from_800_to_2500_nm": 20}, "ground_state": {"method": "r²SCAN", "program": "dft", "energy_above_hull_meV_per_atom": 32, "magnetic_order": "none"}, "notes_on_the_results": {"notes": ["The free electrons' plasma energy is 5.40 eV (6.5 across c and 2.1 along c). The plasmon is given for light polarised across c, where the crystal conducts best. That polarisation's ε₁ first rises through zero at 2.12 eV, but with an ε₂ of 11 that is too damped to count as a plasmon. The lowest zero that is sharp, or has little loss, is the plasmon at 10.43 eV.", "Up to 8 eV, the mean ε₂ of the transitions between bands has local peaks of 37 at 0.6 eV, 25 at 1.7 eV and 21 at 2.4 eV. For light polarised across c, the ε₂ of the transitions between bands is already over 1 at 0.3 eV, the lowest energy that is looked at, so no onset is given. A clear window, in which it stays under 1 just above the plasmon, is looked for only where the plasmon lies under 5 eV.", "At 633 nm, by axis, ε is −4.6 + 9.5i across c and −6.9 + 37i along c. Depending on the polarisation, it reflects 54% across c and 66% along c, a contrast of 12 points.", "Between 0.5 and 5 eV, a small sphere of it in water absorbs with its most prominent peak at 2.00 eV, where its cross-section for each volume is 17 μm² per μm³ and ε is −3.2 + 9.7i for the polarisation that absorbs most. By 5 eV that cross-section has risen further, to 164. The sphere's plasmon needs ε₁ near −3.5 and a small ε₂.", "From 0.50 eV to 1.51 eV the crystal is hyperbolic: ε₁ is negative for one polarisation and positive for another, and in both larger in size than ε₂. The loss matters least at 1.12 eV, where ε is −36 + 16i across c and 26 + 5.7i along c. Its lower end is set by the positive ε₁, and just beyond it ε is 6.7 + 7.1i along c. Its upper end is set by the negative ε₁, and just beyond it ε is −11 + 11i across c."]}, "run_times": {"this_property": ["r²SCAN single point with independent-particle optics (6 atoms, 450 k-points, 78 bands, k·p interpolation between the k-points): 51 s on 4 vCPUs (AMD EPYC)."]}}